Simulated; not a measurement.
{"formula": "Y8RhAg2", "space_group": "C2/m", "property": "relaxed structure and formation energy", "method": {"name": "r²SCAN", "program": "dft", "known_error": "On alloys and other crystals with few anions or none in our tests, it missed measured formation enthalpies by 0.05 eV per atom and volumes by 1.5% on average. Its competing phases and elements may have used any of our builds. Put on one zero, their energies agreed within 0.13 meV per atom in nine of ten, but about one magnetic run in fifty ended in another state."}, "notes": ["A learned potential took the relaxation's first steps, and DFT finished it. No distortion of lower symmetry was looked for, except any that an order of spins or orbitals brings, so the crystal may be unstable against one.", "The hull is built from a list of measured and predicted phases of these elements, in the same method. Most of those were relaxed by a learned potential and then loosely by DFT, which in a few left the potential's cell as it was.", "In our tests the cohesive energies of 22 transition metals missed by 0.4 eV per atom on average, and a compound carries its elements' errors in proportion.", "The states at the Fermi level are averaged over about 0.1 eV.", "A label such as Y1 counts that element's sites, in the structure's order.", "The formation energy is relative to hcp Y (ferromagnetic in r²SCAN, unlike the real metal; the moments lower that metal by about 40 meV per Y atom), fcc Rh and fcc Ag.", "Our list of phases has no other structure of this formula, so none was compared."], "caution": "Some of these results are doubtful; see the notes after them.", "values": {"formation_energy_eV_per_atom": -0.267, "energy_above_hull_meV_per_atom": 43, "cohesive_energy_eV_per_atom": 4.28, "band_gap_eV": 0.0, "states_at_fermi_level_per_eV_per_atom": 0.68, "unenhanced_sommerfeld_coefficient_mJ_per_K2_per_mol_of_atoms": 1.61, "density_g_per_cm3": 5.71, "volume_Å3_per_atom": 27.22, "magnetic_order": "ferromagnetic", "kind_of_order_is_decided_in_this_method": false, "net_moment_μB_per_formula_unit": 0.95, "dimensions_of_bonding": 3, "is_polar": false, "nearest_neighbours_Å": {"Y–Ag": 2.87, "Y–Rh": 2.89}, "neighbours": {"Y1": "1 Rh at 2.89 Å, 2 Ag at 3.40 Å and 8 Y at 3.40 to 3.73 Å", "Y2": "1 Rh at 2.89 Å, 3 Ag (1 at 2.90 and 2 at 3.22 Å) and 7 Y at 3.44 to 3.73 Å", "Y3": "3 Ag (1 at 2.87 and 2 at 3.37 Å) and 8 Y at 3.44 to 3.71 Å", "Y4": "1 Ag at 2.90 Å, 2 Rh at 3.10 Å and 5 Y (1 at 3.31, 2 at 3.40 and 2 at 3.47 Å)", "Rh": "8 Y (4 at 2.89 and 4 at 3.10 Å) [cube]", "Ag": "9 Y at 2.87 to 3.40 Å"}, "lowest_mixture_of_other_formulas": [{"formula": "Y2Ag", "space_group": "Pnma", "share_of_atoms": 0.545, "formation_energy_eV_per_atom": -0.221, "structure_is_by_analogy": true}, {"formula": "Y3Rh", "space_group": "Pnma", "share_of_atoms": 0.364, "formation_energy_eV_per_atom": -0.52, "structure_is_from": "the Materials Project"}, {"formula": "Y", "share_of_atoms": 0.091}], "energy_above_that_mixture_meV_per_atom": 43}, "structure": {"cell": {"a": 17.542, "b": 5.248, "c": 6.824, "beta": 107.63}, "sites": [["Y", "4i", 0.0892, 0, 0.4317], ["Y", "4i", 0.1607, 0, 0.9704], ["Y", "4i", 0.3003, 0, 0.6867], ["Y", "4i", 0.4711, 0, 0.2091], ["Rh", "2a", 0, 0, 0], ["Ag", "4i", 0.316, 0, 0.2803]], "relaxed_in": "r²SCAN", "before_relaxation": {"source": "a calculated one from the Alexandria database", "space_group": "C2/m", "cell": {"a": 17.542, "b": 5.24, "c": 6.846, "beta": 107.4}, "sites": [["Y", "4i", 0.0898, 0, 0.4347], ["Y", "4i", 0.16, 0, 0.9709], ["Y", "4i", 0.3001, 0, 0.6889], ["Y", "4i", 0.4721, 0, 0.2109], ["Rh", "2a", 0, 0, 0], ["Ag", "4i", 0.316, 0, 0.2805]]}}, "notes_on_the_results": {"notes": ["The magnetic order is undecided, since a rougher run with opposed spins, which are slight within the atomic spheres, ended near or below parallel spins and wasn't followed up. DFT often gives a metal weak moments that the real one lacks, so this one's may not be real."]}, "run_times": {"relaxation_and_ground_state": ["The learned potential PET-MAD, first guess at the structure, which DFT may not use (11 atoms): 12 s on 4 vCPUs (AMD EPYC).", "r²SCAN single point, 2 runs (11 atoms): 19 s (135 k-points, light settings) and 22 s (36 k-points, spin-polarised) on 4 vCPUs (AMD EPYC).", "r²SCAN single point, 12 runs: from 12 s (11 atoms, 135 k-points, spin-polarised, light settings) to 81 s (22 atoms, 64 k-points, spin-polarised, light settings) on 16 vCPUs (AMD EPYC), summing to 6.4 min.", "r²SCAN relaxation, 2 runs (11 atoms, 144 k-points): 15 s (4 steps) and 32 s (spin-polarised, 5 steps) on 16 vCPUs (AMD EPYC).", "r²SCAN single point with band energies (11 atoms, 320 k-points, bands at 233 k-points, spin-polarised): 61 s on 16 vCPUs (AMD EPYC).", "Together these used 2.2 vCPU-hours."]}}